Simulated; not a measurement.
{"formula": "YAc(BO3)2", "space_group": "C2/c", "property": "relaxed structure and formation energy", "method": {"name": "r²SCAN", "program": "dft", "known_error": "On oxides and halides in our tests, it missed measured formation enthalpies by 0.07 eV per atom and volumes by 1% on average."}, "notes": ["A learned potential took the relaxation's first steps, and DFT finished it. No distortion of lower symmetry was looked for, except any that an order of spins or orbitals brings, so the crystal may be unstable against one.", "The values with spin–orbit coupling rest on a further run, with no atom moved. All the others leave it out.", "The hull is built from a list of measured and predicted phases of these elements, in the same method. Most of those were relaxed by a learned potential and then loosely by DFT, which in a few left the potential's cell as it was.", "In our tests the cohesive energies of 22 transition metals missed by 0.4 eV per atom on average, and a compound carries its elements' errors in proportion.", "A label such as O1 counts that element's sites, in the structure's order.", "Our list of phases has no other structure of this formula, so none was compared.", "Actinium has no stable isotope, so this crystal is radioactive.", "The gap in r²SCAN is typically 20 to 30% too narrow, by our tests."], "values": {"formation_energy_eV_per_atom": -3.345, "energy_above_hull_meV_per_atom": 27, "cohesive_energy_eV_per_atom": 7.05, "band_gap_eV": 5.41, "gap_is_direct": false, "least_direct_gap_eV": 5.68, "density_g_per_cm3": 5.77, "volume_Å3_per_atom": 12.48, "magnetic_order": "none", "formation_energy_with_spin_orbit_eV_per_atom": -3.342, "band_gap_with_spin_orbit_eV": 5.42, "least_direct_gap_with_spin_orbit_eV": 5.68, "dimensions_of_bonding": 3, "is_polar": false, "nearest_neighbours_Å": {"B–O": 1.37, "Y–O": 2.26, "Ac–O": 2.56}, "neighbours": {"Y": "8 O at 2.26 to 2.59 Å", "Ac": "10 O at 2.56 to 2.86 Å", "B": "3 O (2 at 1.37 and 1 at 1.38 Å)", "O1": "1 B at 1.38 Å, 2 Y at 2.26 and 2.42 Å and 1 Ac at 2.67 Å", "O2": "1 B at 1.37 Å, 1 Y at 2.29 Å and 2 Ac at 2.78 and 2.86 Å", "O3": "1 B at 1.37 Å, 2 Ac at 2.56 and 2.76 Å and 1 Y at 2.59 Å"}, "shortest_distances_of_other_pairs_Å": {"Y–B": 2.91, "Ac–B": 3.04, "Y–Y": 3.71}, "lowest_mixture_of_other_formulas": [{"formula": "AcBO3", "space_group": "Pnma", "share_of_atoms": 0.5, "formation_energy_eV_per_atom": -3.366, "structure_is_by_analogy": true}, {"formula": "YBO3", "space_group": "Cmcm", "share_of_atoms": 0.5, "formation_energy_eV_per_atom": -3.377, "structure_is_from": "the Materials Project"}], "energy_above_that_mixture_meV_per_atom": 27}, "structure": {"cell": {"a": 8.25, "b": 9.809, "c": 6.523, "beta": 108.97}, "sites": [["Y", "4e", 0, 0.0906, 0.25], ["Ac", "4e", 0, 0.6517, 0.25], ["B", "8f", 0.2461, 0.381, 0.2276], ["O", "8f", 0.0952, 0.114, 0.6147], ["O", "8f", 0.1634, 0.2591, 0.1715], ["O", "8f", 0.1894, 0.4967, 0.1073]], "relaxed_in": "r²SCAN", "before_relaxation": {"source": "a calculated one from the Alexandria database", "space_group": "C2/c", "cell": {"a": 8.337, "b": 9.866, "c": 6.574, "beta": 109.02}, "sites": [["Y", "4e", 0, 0.0916, 0.25], ["Ac", "4e", 0, 0.6518, 0.25], ["B", "8f", 0.2449, 0.3812, 0.2273], ["O", "8f", 0.0963, 0.1144, 0.6155], ["O", "8f", 0.1624, 0.2593, 0.1696], ["O", "8f", 0.1874, 0.4977, 0.1091]]}}, "notes_on_the_results": {"notes": ["Through its 8 O, Y shares edges with 2 Y, 5 Ac and 2 B, and corners with 2 Ac and 4 B. Through its 10 O, Ac shares edges with 5 Y, 4 Ac and 4 B, and corners with 2 Y and 2 B. Through its 3 O, B shares edges with 1 Y and 2 Ac, and corners with 2 Y and 1 Ac.", "The formation energy is relative to hcp Y (ferromagnetic in r²SCAN, unlike the real metal; the moments lower that metal by about 40 meV per Y atom), fcc Ac, α-rhombohedral B and O₂ molecules.", "No moments survive from a start with parallel spins.", "The band gap is indirect, from the zone-boundary point k = (0, 1, 0) to Γ. The least direct gap lies at Γ. Here k is in the reciprocal axes of the conventional cell."]}, "run_times": {"relaxation_and_ground_state": ["The learned potential PET-MAD, first guess at the structure, which DFT may not use (20 atoms): 13 s on 4 vCPUs (AMD EPYC).", "r²SCAN single point, 2 runs (20 atoms): 15 s (3×3×3 k-mesh) and 79 s (45 k-points, spin-polarised) on 4 vCPUs (Intel Xeon).", "r²SCAN single point (20 atoms, 160 k-points): 18 s on 16 vCPUs (Intel Xeon).", "r²SCAN relaxation (20 atoms, 45 k-points, 10 steps): 45 s on 16 vCPUs (AMD EPYC).", "r²SCAN single point with band energies (20 atoms, 45 k-points, bands at 89 k-points): 15 s on 16 vCPUs (Intel Xeon).", "r²SCAN single point with band energies, 2 runs (20 atoms, 45 k-points): 28 s (bands at 11 k-points) and 31 s (bands at 21 k-points) on 4 vCPUs (Intel Xeon).", "r²SCAN+SOC single point with band energies (20 atoms, 3×3×3 k-mesh, bands at 12 k-points): 53 s on 16 vCPUs (Intel Xeon).", "Together these used 46 vCPU-minutes."]}}